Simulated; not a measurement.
{"formula": "BaVF5", "space_group": "P2_12_12_1", "property": "infrared spectrum", "method": {"name": "r²SCAN+U (U = 1 eV on V), from the harmonic vibrations at Γ and the Born charges, with those charges from Berry phases, and with the electronic permittivity in HSE06", "program": "dft", "known_error": "In our tests of r²SCAN on 200 measured infrared and Raman lines of 41 crystals, half of the frequencies were within 1.6% and nine in ten within 7%, soft ones worst, but no intensity was compared with a measurement; none of those tests was on a magnet."}, "notes": ["In our tests HSE06's electronic permittivity was 5% below the measured one in MnO, and 7 to 25% below PBEsol+U's in four oxides.", "By symmetry, the optical modes are 21A, seen in Raman spectra alone; and 20B1 + 20B2 + 20B3, seen in both Raman and infrared spectra.", "Only a few kinds of bond are examined in naming a mode's motion, so it may also stretch others.", "The lines are at their harmonic, transverse frequencies. Stability away from Γ wasn't calculated. Intensities are areas, averaged over directions and for a mole of the formula as it's written. A relative one has the largest as 100, and is null where symmetry forbids the line. Brackets give the direction of the field that is absorbed. Only the main shares of the kinetic energy are given.", "The remaining notes are on the crystal's structure and ground state.", "In our tests on five chlorides and bromides, the gap in r²SCAN with a U was up to 1.5 eV too narrow. We have tested no fluoride, whose gap may be several eV too narrow.", "r²SCAN+U can choose the wrong magnetic order, or give one to a crystal that really has none."], "structure": {"cell": {"a": 5.07, "b": 5.622, "c": 14.093}, "sites": [["Ba", "4a", 0.2168, 0.1575, 0.1583], ["V", "4a", 0.198, 0.1459, 0.4141], ["F", "4a", -0.0076, 0.8701, 0.0046], ["F", "4a", 0.048, 0.8916, 0.4839], ["F", "4a", 0.0995, 0.6499, 0.1754], ["F", "4a", 0.1464, 0.0742, 0.8289], ["F", "4a", 0.1737, 0.5935, 0.8414]], "relaxed_in": "r²SCAN+U (U = 1 eV on V)", "starting_structure": "a guess, made by putting other elements into another crystal's structure, and relaxing or resizing it with learned potentials"}, "values": {"infrared_active_lines": 60, "strongest_line_cm-1": 519, "its_intensity_km_per_mol": 495, "total_intensity_km_per_mol": 2018, "highest_polar_longitudinal_frequency_cm-1": 635, "lines": [{"frequency_cm-1": 36, "symmetry": "A", "relative_intensity": null, "raman_active": true, "kinetic_energy": "Ba 45%, F 39%, V 16%"}, {"frequency_cm-1": 48, "symmetry": "A", "relative_intensity": null, "raman_active": true, "kinetic_energy": "Ba 62%, F 23%"}, {"frequency_cm-1": 50, "symmetry": "B1 (∥ c)", "relative_intensity": 0, "raman_active": true, "kinetic_energy": "Ba 43%, F 35%, V 22%"}, {"frequency_cm-1": 59, "symmetry": "B1 (∥ c)", "relative_intensity": 0, "raman_active": true, "kinetic_energy": "Ba 82%"}, {"frequency_cm-1": 67, "symmetry": "B3 (∥ a)", "relative_intensity": 0, "raman_active": true, "kinetic_energy": "Ba 58%, F 31%"}, {"frequency_cm-1": 72, "symmetry": "A", "relative_intensity": null, "raman_active": true, "kinetic_energy": "F 64%, Ba 32%"}, {"frequency_cm-1": 74, "symmetry": "B2 (∥ b)", "relative_intensity": 2, "raman_active": true, "kinetic_energy": "Ba 74%, F 21%"}, {"frequency_cm-1": 80, "symmetry": "B3 (∥ a)", "relative_intensity": 3, "raman_active": true, "kinetic_energy": "F 74%, Ba 21%"}, {"frequency_cm-1": 89, "symmetry": "B2 (∥ b)", "relative_intensity": 6, "raman_active": true, "kinetic_energy": "Ba 54%, F 44%"}, {"frequency_cm-1": 92, "symmetry": "B1 (∥ c)", "relative_intensity": 0, "raman_active": true, "kinetic_energy": "F 70%, Ba 25%"}, {"frequency_cm-1": 94, "symmetry": "B2 (∥ b)", "relative_intensity": 4, "raman_active": true, "kinetic_energy": "Ba 76%, F 20%"}, {"frequency_cm-1": 97, "symmetry": "B3 (∥ a)", "relative_intensity": 1, "raman_active": true, "kinetic_energy": "Ba 53%, F 41%"}, {"frequency_cm-1": 97, "symmetry": "A", "relative_intensity": null, "raman_active": true, "kinetic_energy": "F 76%, Ba 21%"}, {"frequency_cm-1": 102, "symmetry": "A", "relative_intensity": null, "raman_active": true, "kinetic_energy": "Ba 67%, F 33%"}, {"frequency_cm-1": 105, "symmetry": "B1 (∥ c)", "relative_intensity": 11, "raman_active": true, "kinetic_energy": "F 62%, Ba 30%"}, {"frequency_cm-1": 109, "symmetry": "B3 (∥ a)", "relative_intensity": 7, "raman_active": true, "kinetic_energy": "F 48%, Ba 41%"}, {"frequency_cm-1": 111, "symmetry": "B2 (∥ b)", "relative_intensity": 9, "raman_active": true, "kinetic_energy": "F 68%, Ba 23%"}, {"frequency_cm-1": 114, "symmetry": "A", "relative_intensity": null, "raman_active": true, "kinetic_energy": "F 50%, Ba 36%"}, {"frequency_cm-1": 117, "symmetry": "B1 (∥ c)", "relative_intensity": 2, "raman_active": true, "kinetic_energy": "F 64%, Ba 28%"}, {"frequency_cm-1": 118, "symmetry": "B2 (∥ b)", "relative_intensity": 0, "raman_active": true, "kinetic_energy": "F 67%, V 32%"}, {"frequency_cm-1": 119, "symmetry": "B3 (∥ a)", "relative_intensity": 0, "raman_active": true, "kinetic_energy": "F 72%, Ba 23%"}, {"frequency_cm-1": 124, "symmetry": "A", "relative_intensity": null, "raman_active": true, "kinetic_energy": "F 57%, Ba 30%"}, {"frequency_cm-1": 127, "symmetry": "B3 (∥ a)", "relative_intensity": 7, "raman_active": true, "kinetic_energy": "F 67%, Ba 28%"}, {"frequency_cm-1": 134, "symmetry": "B1 (∥ c)", "relative_intensity": 10, "raman_active": true, "kinetic_energy": "F 69%, Ba 23%"}, {"frequency_cm-1": 136, "symmetry": "B2 (∥ b)", "relative_intensity": 0, "raman_active": true, "kinetic_energy": "F 84%"}, {"frequency_cm-1": 152, "symmetry": "B1 (∥ c)", "relative_intensity": 0, "raman_active": true, "kinetic_energy": "F 85%"}, {"frequency_cm-1": 153, "symmetry": "B3 (∥ a)", "relative_intensity": 0, "raman_active": true, "kinetic_energy": "F 82%"}, {"frequency_cm-1": 156, "symmetry": "B2 (∥ b)", "relative_intensity": 5, "raman_active": true, "kinetic_energy": "F 86%"}, {"frequency_cm-1": 162, "symmetry": "A", "relative_intensity": null, "raman_active": true, "kinetic_energy": "F 92%"}, {"frequency_cm-1": 178, "symmetry": "B2 (∥ b)", "relative_intensity": 1, "raman_active": true, "kinetic_energy": "F 85%"}, {"frequency_cm-1": 179, "symmetry": "B1 (∥ c)", "relative_intensity": 1, "raman_active": true, "kinetic_energy": "F 84%"}, {"frequency_cm-1": 183, "symmetry": "A", "relative_intensity": null, "raman_active": true, "kinetic_energy": "F 71%, V 28%"}, {"frequency_cm-1": 188, "symmetry": "B3 (∥ a)", "relative_intensity": 0, "raman_active": true, "kinetic_energy": "F 58%, V 34%"}, {"frequency_cm-1": 201, "symmetry": "B3 (∥ a)", "relative_intensity": 0, "raman_active": true, "kinetic_energy": "F 94%"}, {"frequency_cm-1": 207, "symmetry": "B1 (∥ c)", "relative_intensity": 4, "raman_active": true, "kinetic_energy": "F 97%"}, {"frequency_cm-1": 207, "symmetry": "A", "relative_intensity": null, "raman_active": true, "kinetic_energy": "F 94%"}, {"frequency_cm-1": 214, "symmetry": "B2 (∥ b)", "relative_intensity": 2, "raman_active": true, "kinetic_energy": "F 95%"}, {"frequency_cm-1": 230, "symmetry": "A", "relative_intensity": null, "raman_active": true, "kinetic_energy": "F 88%"}, {"frequency_cm-1": 230, "symmetry": "B3 (∥ a)", "relative_intensity": 2, "raman_active": true, "kinetic_energy": "F 94%"}, {"frequency_cm-1": 239, "symmetry": "A", "relative_intensity": null, "raman_active": true, "kinetic_energy": "F 97%"}, {"frequency_cm-1": 239, "symmetry": "B1 (∥ c)", "relative_intensity": 0, "raman_active": true, "kinetic_energy": "F 94%"}, {"frequency_cm-1": 240, "symmetry": "B2 (∥ b)", "relative_intensity": 0, "raman_active": true, "kinetic_energy": "F 100%"}, {"frequency_cm-1": 243, "symmetry": "B3 (∥ a)", "relative_intensity": 8, "raman_active": true, "kinetic_energy": "F 82%, V 18%"}, {"frequency_cm-1": 253, "symmetry": "B2 (∥ b)", "relative_intensity": 0, "raman_active": true, "kinetic_energy": "F 68%, V 30%"}, {"frequency_cm-1": 256, "symmetry": "B1 (∥ c)", "relative_intensity": 3, "raman_active": true, "kinetic_energy": "F 66%, V 33%"}, {"frequency_cm-1": 259, "symmetry": "A", "relative_intensity": null, "raman_active": true, "kinetic_energy": "F 79%, V 20%"}, {"frequency_cm-1": 262, "symmetry": "B2 (∥ b)", "relative_intensity": 2, "raman_active": true, "kinetic_energy": "F 91%"}, {"frequency_cm-1": 271, "symmetry": "B1 (∥ c)", "relative_intensity": 0, "raman_active": true, "kinetic_energy": "F 95%"}, {"frequency_cm-1": 273, "symmetry": "A", "relative_intensity": null, "raman_active": true, "kinetic_energy": "F 85%"}, {"frequency_cm-1": 275, "symmetry": "B3 (∥ a)", "relative_intensity": 5, "raman_active": true, "kinetic_energy": "F 82%, V 17%"}, {"frequency_cm-1": 282, "symmetry": "B2 (∥ b)", "relative_intensity": 5, "raman_active": true, "kinetic_energy": "F 92%"}, {"frequency_cm-1": 285, "symmetry": "B3 (∥ a)", "relative_intensity": 1, "raman_active": true, "kinetic_energy": "F 94%"}, {"frequency_cm-1": 290, "symmetry": "A", "relative_intensity": null, "raman_active": true, "kinetic_energy": "F 97%"}, {"frequency_cm-1": 296, "symmetry": "B3 (∥ a)", "relative_intensity": 0, "raman_active": true, "kinetic_energy": "F 88%"}, {"frequency_cm-1": 298, "symmetry": "B1 (∥ c)", "relative_intensity": 3, "raman_active": true, "kinetic_energy": "F 87%"}, {"frequency_cm-1": 307, "symmetry": "B1 (∥ c)", "relative_intensity": 11, "raman_active": true, "kinetic_energy": "F 84%, V 16%"}, {"frequency_cm-1": 314, "symmetry": "B2 (∥ b)", "relative_intensity": 0, "raman_active": true, "kinetic_energy": "F 88%"}, {"frequency_cm-1": 344, "symmetry": "B2 (∥ b)", "relative_intensity": 0, "raman_active": true, "kinetic_energy": "F 87%"}, {"frequency_cm-1": 346, "symmetry": "A", "relative_intensity": null, "raman_active": true, "kinetic_energy": "F 72%, V 27%"}, {"frequency_cm-1": 348, "symmetry": "B1 (∥ c)", "relative_intensity": 0, "raman_active": true, "kinetic_energy": "F 80%, V 20%"}, {"frequency_cm-1": 355, "symmetry": "B3 (∥ a)", "relative_intensity": 4, "raman_active": true, "kinetic_energy": "F 76%, V 23%"}, {"frequency_cm-1": 438, "symmetry": "B2 (∥ b)", "relative_intensity": 0, "raman_active": true, "kinetic_energy": "F 99%", "motion": "stretches V–F"}, {"frequency_cm-1": 441, "symmetry": "A", "relative_intensity": null, "raman_active": true, "kinetic_energy": "F 96%", "motion": "stretches V–F"}, {"frequency_cm-1": 446, "symmetry": "B1 (∥ c)", "relative_intensity": 0, "raman_active": true, "kinetic_energy": "F 99%", "motion": "stretches V–F"}, {"frequency_cm-1": 448, "symmetry": "B3 (∥ a)", "relative_intensity": 0, "raman_active": true, "kinetic_energy": "F 99%", "motion": "stretches V–F"}, {"frequency_cm-1": 467, "symmetry": "A", "relative_intensity": null, "raman_active": true, "kinetic_energy": "F 74%, V 26%", "motion": "stretches V–F"}, {"frequency_cm-1": 480, "symmetry": "B2 (∥ b)", "relative_intensity": 1, "raman_active": true, "kinetic_energy": "F 57%, V 43%", "motion": "stretches V–F"}, {"frequency_cm-1": 481, "symmetry": "B1 (∥ c)", "relative_intensity": 23, "raman_active": true, "kinetic_energy": "F 60%, V 40%", "motion": "stretches V–F"}, {"frequency_cm-1": 481, "symmetry": "B3 (∥ a)", "relative_intensity": 40, "raman_active": true, "kinetic_energy": "F 75%, V 25%", "motion": "stretches V–F"}, {"frequency_cm-1": 489, "symmetry": "A", "relative_intensity": null, "raman_active": true, "kinetic_energy": "F 74%, V 26%", "motion": "stretches V–F"}, {"frequency_cm-1": 497, "symmetry": "B3 (∥ a)", "relative_intensity": 31, "raman_active": true, "kinetic_energy": "F 79%, V 21%", "motion": "stretches V–F"}, {"frequency_cm-1": 519, "symmetry": "B2 (∥ b)", "relative_intensity": 100, "raman_active": true, "kinetic_energy": "F 58%, V 42%", "motion": "stretches V–F"}, {"frequency_cm-1": 521, "symmetry": "B1 (∥ c)", "relative_intensity": 30, "raman_active": true, "kinetic_energy": "F 65%, V 35%", "motion": "stretches V–F"}, {"frequency_cm-1": 541, "symmetry": "A", "relative_intensity": null, "raman_active": true, "kinetic_energy": "F 66%, V 34%", "motion": "stretches V–F"}, {"frequency_cm-1": 542, "symmetry": "B1 (∥ c)", "relative_intensity": 28, "raman_active": true, "kinetic_energy": "F 59%, V 41%", "motion": "stretches V–F"}, {"frequency_cm-1": 547, "symmetry": "B3 (∥ a)", "relative_intensity": 4, "raman_active": true, "kinetic_energy": "F 64%, V 36%", "motion": "stretches V–F"}, {"frequency_cm-1": 566, "symmetry": "B2 (∥ b)", "relative_intensity": 1, "raman_active": true, "kinetic_energy": "F 98%", "motion": "stretches V–F"}, {"frequency_cm-1": 569, "symmetry": "B1 (∥ c)", "relative_intensity": 12, "raman_active": true, "kinetic_energy": "F 95%", "motion": "stretches V–F"}, {"frequency_cm-1": 580, "symmetry": "B3 (∥ a)", "relative_intensity": 6, "raman_active": true, "kinetic_energy": "F 68%, V 32%", "motion": "stretches V–F"}, {"frequency_cm-1": 584, "symmetry": "A", "relative_intensity": null, "raman_active": true, "kinetic_energy": "F 70%, V 29%", "motion": "stretches V–F"}, {"frequency_cm-1": 623, "symmetry": "B2 (∥ b)", "relative_intensity": 1, "raman_active": true, "kinetic_energy": "F 60%, V 40%", "motion": "stretches V–F"}]}, "ground_state": {"method": "r²SCAN+U", "program": "dft", "energy_above_hull_meV_per_atom": 0, "magnetic_order": "antiferromagnetic"}, "notes_on_the_results": {"notes": ["The Born charges, as means over directions and each element's atoms, are 2.72 for Ba, 3.23 for V and −1.19 for F. A line's dipole needn't follow from the mean Born charges, since their principal values run from −2.08 to −0.64 for F."]}, "run_times": {"this_property": ["r²SCAN+U finite-difference Γ-point phonons with their ground state (28 atoms, 40 k-points, spin-polarised): 80 min on 16 vCPUs (Intel Xeon).", "r²SCAN+U single point with Berry-phase polarisation, 43 runs (28 atoms, 60 k-points, spin-polarised): 38 s to 2.2 min each on 16 vCPUs, summing to 58 min.", "HSE06 single point (28 atoms, 12 k-points, spin-polarised): 19 min on 16 vCPUs (Intel Xeon).", "HSE06 DFPT permittivity and Born charges with their ground state (28 atoms, 12 k-points, further k-points of its own for the field's response, spin-polarised): 21 min on 32 vCPUs (Intel Xeon).", "Together these used 53 vCPU-hours."]}}